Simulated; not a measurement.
{"formula": "Sm2Mn3Cu9P7", "space_group": "P-6", "property": "magnetic moments under pressure", "method": {"name": "r²SCAN, from cells of slightly less and more volume with the shape and atoms relaxed, at 0 K", "program": "our DFT code", "known_error": "In our tests of r²SCAN on three strongly magnetic metals, the net moment's fall with pressure was within 12% of the measured one in two of them, but three times too small in YFe₂, and in 29 crystals whose d ln m/d ln V was 1 or more, another meta-GGA found no magnetic order in half, and typically differed by a factor of two in the rest; none of those tests used our PAW files with 4f in the core."}, "notes": ["The remaining notes are on the crystal's structure and ground state.", "Sm is calculated as trivalent, with its 4f electrons held in the core, so their moment and levels are left out. Its PAW file is pslibrary's, regenerated with an added f projector that was set by agreement with VASP.", "r²SCAN can give a metal moments that are too large, or that the real one lacks, and can choose the wrong order."], "caution": "The crystal's structure or ground state is in some doubt; see the notes after the results.", "values": {"log_moment_slope_with_log_volume": 0.44, "hydrostatic_bulk_modulus_GPa": 117}, "structure": {"cell": {"a": 9.549, "c": 3.814}, "sites": [["Sm", "1a", 0, 0, 0], ["Sm", "1d", "1/3", "2/3", 0.5], ["Mn", "3j", 0.4473, 0.2077, 0], ["Cu", "3j", 0.0948, 0.7194, 0], ["Cu", "3k", 0.0426, 0.2843, 0.5], ["Cu", "3k", 0.5029, 0.4511, 0.5], ["P", "1f", "2/3", "1/3", 0.5], ["P", "3j", 0.0798, 0.4554, 0], ["P", "3k", 0.2491, 0.2104, 0.5]], "relaxed_in": "r²SCAN", "starting_structure": "a measured one from the Crystallography Open Database"}, "ground_state": {"method": "r²SCAN", "program": "our DFT code", "energy_above_hull_meV_per_atom": 0, "magnetic_order_without_4f_moments": "ferrimagnetic", "kind_of_order_is_decided_in_this_method": false}, "notes_on_the_results": {"notes": ["With 2% less and more volume (steps of 0.02 in ln V), and the shape and atoms relaxed, in the same magnetic order, the pressure changes by +2.44 and −2.24 GPa, which is a bulk modulus of 117 GPa. Each 1% of volume changes a by 0.34% and c by 0.32%.", "The integral of the spin density's size, which is 0.66 μB per atom, changes by −0.91% when squeezed and by +0.83% when stretched, so d ln m/d ln V is 0.44. The net moment changes by −0.034 and +0.030 μB per formula unit.", "The remaining notes are on the crystal's structure and ground state.", "The magnetic order is undecided, since the lowest states are too close to rank with confidence.", "A non-collinear magnetic order, of which none was calculated, is likely to be lower.", "In its magnetic order, a distortion shifts atoms by up to 0.03 Å, which is averaged out in the structure that is given."]}, "run_times": {"this_property": ["Our DFT code, r²SCAN relaxation in a fixed cell, 7 runs (21 atoms, 294 k-points, spin-polarised): from 72 s (2 steps) to 6.4 min (4 steps) on 16 vCPUs, summing to 26 min."]}}